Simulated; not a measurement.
{"material": "VGe₂ on c-BN(110)", "family": "contacts to nitride semiconductors", "design": {"semiconductor": "c-BN", "face": "(110)", "contact": "VGe2"}, "name": "VGe₂ on c-BN(110)", "semiconductor": "c-BN", "semiconductor_face": "(110)", "contact": "VGe2", "contact_structure": "CrSi₂ type", "contact_space_group": "P6_222", "spin": "none, so any magnetic order is left out", "terminating_element": null, "segregated_element": null, "method": "Periodic cells of alternating semiconductor and contact, each with two interfaces and its own orientation of the contact, which takes the strain. The learned potential PET-MAD chose each cell's endings and arrangement. Our DFT code then relaxed all but the semiconductor's middle in r²SCAN (PAW, 480 eV). A barrier joins r²SCAN's Fermi level to the bulk's HSE06 band edges through the electrostatic potential in that middle, with spin–orbit coupling in the valence edge. It and the interface energy are means of the cell's two interfaces. The interface energy is against the bulk semiconductor and the strained contact, whose strain energy is the learned potential's, at the chemical potentials given, which are in the middle of any range that is left free, and against the pure element for any added atoms. That with no reservoir has each cell at the potentials that favour it least, of those that the two crystals allow. A relaxation has settled once its forces are under 0.12 eV/Å and the next step promises under 0.03 eV, or once they are under 0.35 eV/Å and two steps have gained under 0.03 eV.", "check_against_measurements": {"summary": "This method failed its comparison with measurements on such contacts. Against published electron barriers of 13 contacts on GaN and AlN, it was 1.16 eV off (root mean square), though studies of n-type and p-type layers differ by more than that among themselves. Within one study, the difference between two contacts was 1.00 eV off, which is worse than the 0.42 eV of predicting none. AlGaN₂, BN, most compounds and interface energies are unchecked. That comparison came before the search was made to favour stoichiometric faces, and a rerun of most of its cases was still worse than predicting none. The calculated gaps of GaN and AlN are 3.15 and 5.61 eV, against a measured 3.43 (Liu et al., MRS Proceedings) and 6.02 (Physical Review B 82, 075208, 2010). So these values are this method's, and aren't known to be a real contact's.", "properties": {}}, "notes": ["with one cell, the barrier is that of the arrangement found, and another search could give a different one", "every interface is clean and at 0 K; the search lets the outer 3 to 4 Å of each crystal mix, which for a reactive metal can take up most or all of the contact, as that may be only 11 Å thick", "the search is short and can miss the lowest arrangement, and the barriers have no image lowering or band bending", "the k-mesh is shifted to leave out the zone's centre, so states at a band's very edge aren't sampled; a negative barrier means that the Fermi level lies in the band, and its size is rough", "VASP supplied the band edges' small steps from the k-mesh to the true extrema, and the spin–orbit shift", "in choosing the cells, any more or less N than a stoichiometric face has was priced at whichever end of the semiconductor's range of chemical potentials favours it least"], "electron_barrier_eV": 2.83, "hole_barrier_eV": 2.95, "hse06_band_gap_eV": 5.78, "interface_energy_J_per_m2": 3.5, "interface_energy_with_no_reservoir_J_per_m2": 3.63, "values_are": "means over the cells", "cells_without_a_result": 0, "barrier_standard_error_eV": 0.27, "barrier_standard_error_is": "from the 0.27 eV by which such a contact's cells usually scatter", "chemical_potentials_against_the_elements_eV": {"B": -1.32, "N": -1.32, "V": -0.19, "Ge": -0.1}, "cells": [{"contact_face": "(10-11)", "contact_strains_percent": [7.0, -6.9], "area_angstrom2": 36.9, "formula": "B64Ge18N64V12", "electron_barrier_eV": 2.83, "hole_barrier_eV": 2.95, "interface_energy_J_per_m2": 3.5, "rough_electron_barriers_at_the_semiconductors_upper_and_lower_faces_from_the_field_in_its_middle_eV": [2.95, 2.7], "k_mesh": [6, 4, 1], "largest_force_eV_per_angstrom": 0.258, "relaxation_settled": true, "thickest_mixed_layer_angstrom": 0.0, "contact_atoms": 30, "contact_atoms_over_3.6_angstrom_from_the_semiconductors": 17, "structure_from_the_learned_potential": {"lattice_angstrom": [[-5.11, 0.0, 0.0], [-2.555, -7.227, 0.0], [1.126, -1.657, 33.165]], "species": ["Ge", "Ge", "Ge", "Ge", "Ge", "V", "V", "V", "N", "N", "N", "B", "N", "B", "B", "B", "N", "B", "N", "B", "B", "B", "N", "N", "N", "N", "N", "N", "B", "B", "B", "B", "B", "N", "B", "B", "B", "N", "N", "N", "B", "N", "N", "B", "B", "N", "B", "N", "N", "N", "N", "N", "B", "B", "B", "B", "N", "N", "N", "N", "B", "B", "B", "B", "N", "N", "N", "N", "B", "B", "B", "B", "N", "N", "N", "N", "B", "B", "B", "B", "N", "N", "N", "N", "B", "B", "B", "B", "N", "N", "N", "N", "B", "B", "B", "B", "N", "B", "B", "B", "N", "N", "N", "B", "N", "N", "N", "B", "N", "B", "B", "B", "B", "B", "N", "B", "B", "N", "N", "N", "N", "B", "B", "N", "B", "N", "B", "N", "B", "B", "B", "N", "N", "N", "N", "B", "V", "V", "V", "Ge", "Ge", "Ge", "Ge", "Ge", "Ge", "V", "V", "V", "Ge", "Ge", "Ge", "Ge", "Ge", "Ge", "V", "V", "V", "Ge"], "cartesian_positions_angstrom": [[-1.05, -2.853, -13.514], [-4.976, -0.129, -13.271], [-2.76, -4.759, -13.074], [-3.659, -2.34, -12.401], [-5.062, -6.199, -11.804], [-1.379, -1.212, -11.485], [-6.353, -3.936, -11.171], [-2.562, -6.192, -11.084], [-5.12, -0.909, -9.624], [-2.517, -4.567, -9.582], [-2.528, -0.984, -9.578], [-3.856, -5.334, -9.535], [-5.153, -4.538, -9.527], [-1.275, -1.833, -9.477], [-6.376, -5.384, -9.411], [-3.827, -1.637, -9.418], [-3.848, -2.727, -8.355], [-5.083, -7.244, -8.313], [-3.833, -6.334, -8.317], [-2.571, -7.233, -8.299], [-2.557, -3.618, -8.298], [-5.124, -3.625, -8.288], [-6.378, -6.378, -8.281], [-1.276, -2.751, -8.269], [-5.115, -0.908, -7.029], [-2.545, -0.913, -7.026], [-2.556, -4.523, -7.028], [-5.106, -4.527, -7.015], [-3.83, -1.798, -7.0], [-3.832, -5.422, -7.006], [-1.274, -1.822, -6.993], [-6.382, -5.427, -6.988], [-5.104, -7.228, -5.742], [-3.838, -2.713, -5.753], [-7.668, -7.225, -5.74], [-2.563, -3.618, -5.74], [-5.109, -3.623, -5.736], [-1.281, -2.724, -5.739], [-6.387, -6.33, -5.734], [-3.832, -6.327, -5.747], [-3.834, -1.806, -4.467], [-5.114, -0.908, -4.478], [-2.556, -0.909, -4.475], [-1.279, -1.813, -4.465], [-6.388, -5.421, -4.458], [-2.558, -4.525, -4.473], [-3.834, -5.422, -4.466], [-5.111, -4.526, -4.467], [-6.387, -6.323, -3.194], [-3.832, -6.323, -3.194], [-3.832, -2.71, -3.194], [-1.278, -2.71, -3.194], [-5.11, -3.613, -3.194], [-2.555, -3.613, -3.194], [-2.555, 0.0, -3.194], [0.0, 0.0, -3.194], [-5.11, -4.517, -1.916], [-2.555, -4.517, -1.916], [-2.555, -0.903, -1.916], [-5.11, -0.903, -1.916], [-3.832, -1.807, -1.916], [-1.278, -1.807, -1.916], [-3.832, -5.42, -1.916], [-6.387, -5.42, -1.916], [-3.832, -2.71, -0.639], [-1.278, -2.71, -0.639], [-3.832, -6.323, -0.639], [-6.387, -6.323, -0.639], [-2.555, 0.0, -0.639], [0.0, 0.0, -0.639], [-2.555, -3.613, -0.639], [-5.11, -3.613, -0.639], [-2.555, -0.903, 0.639], [-5.11, -0.903, 0.639], [-2.555, -4.517, 0.639], [-5.11, -4.517, 0.639], [-3.832, -5.42, 0.639], [-6.387, -5.42, 0.639], [-1.278, -1.807, 0.639], [-3.832, -1.807, 0.639], [-3.832, -6.323, 1.916], [-6.387, -6.323, 1.916], [-1.278, -2.71, 1.916], [-3.832, -2.71, 1.916], [-2.555, -3.613, 1.916], [-5.11, -3.613, 1.916], [0.0, 0.0, 1.916], [-2.555, 0.0, 1.916], [-2.555, -4.517, 3.194], [-5.11, -4.517, 3.194], [-5.11, -0.903, 3.194], [-2.555, -0.903, 3.194], [-1.278, -1.807, 3.194], [-3.832, -1.807, 3.194], [-6.387, -5.42, 3.194], [-3.832, -5.42, 3.194], [-1.28, -2.712, 4.469], [-2.554, -3.613, 4.466], [-5.107, -7.227, 4.465], [-5.112, -3.612, 4.46], [-3.832, -2.715, 4.476], [-6.382, -6.327, 4.475], [-3.832, -6.33, 4.467], [-2.55, -7.224, 4.468], [-5.116, -4.524, 5.732], [-2.551, -0.903, 5.748], [-2.549, -4.52, 5.741], [-1.275, -1.81, 5.74], [-5.11, -0.905, 5.748], [-3.829, -1.802, 5.744], [-3.827, -5.418, 5.728], [-6.391, -5.425, 5.741], [-5.116, -3.612, 6.983], [-5.11, -7.224, 7.006], [-1.28, -2.705, 7.017], [-2.553, -3.611, 7.003], [-7.663, -7.231, 7.021], [-3.831, -6.322, 7.016], [-3.834, -2.707, 7.03], [-6.391, -6.326, 7.032], [-5.123, -4.556, 8.267], [-3.828, -5.428, 8.273], [-1.266, -1.8, 8.308], [-2.559, -4.523, 8.305], [-6.408, -5.43, 8.321], [-5.115, -0.919, 8.322], [-3.84, -1.8, 8.312], [-2.548, -0.919, 8.351], [-5.134, -3.554, 9.396], [-5.111, -7.068, 9.417], [-2.539, -3.528, 9.524], [-1.246, -2.727, 9.521], [-6.391, -6.389, 9.592], [-3.85, -6.306, 9.571], [-3.874, -2.776, 9.598], [-2.57, -7.209, 9.614], [-3.895, -4.624, 10.902], [-5.127, -2.143, 11.265], [-6.614, -6.698, 11.68], [-6.586, -4.179, 11.698], [-2.467, -1.33, 12.134], [-4.057, -6.059, 12.833], [-3.853, -3.448, 13.058], [-5.158, -0.821, 13.469], [-6.443, -5.252, 14.037], [-1.439, -2.785, 14.156], [-2.639, -0.085, 14.69], [-4.008, -4.578, 15.333], [-3.925, -2.101, 15.34], [-2.614, -6.556, 15.882], [-1.389, -3.874, 16.473], [-1.426, -1.416, 16.496], [-5.166, -5.969, 17.051], [-3.986, -3.186, 17.63], [-3.976, -0.712, 17.592], [-2.678, -5.19, 18.199], [-1.406, -2.516, 18.847], [-1.252, -0.081, 18.808]]}, "structure_relaxed_in_r2scan": {"lattice_angstrom": [[-5.11, 0.0, 0.0], [-2.555, -7.227, 0.0], [1.178, -1.822, 33.161]], "species": ["Ge", "Ge", "Ge", "Ge", "Ge", "V", "V", "V", "N", "N", "N", "B", "N", "B", "B", "B", "N", "B", "N", "B", "B", "B", "N", "N", "N", "N", "N", "N", "B", "B", "B", "B", "B", "N", "B", "B", "B", "N", "N", "N", "B", "N", "N", "B", "B", "N", "B", "N", "N", "N", "N", "N", "B", "B", "B", "B", "N", "N", "N", "N", "B", "B", "B", "B", "N", "N", "N", "N", "B", "B", "B", "B", "N", "N", "N", "N", "B", "B", "B", "B", "N", "N", "N", "N", "B", "B", "B", "B", "N", "N", "N", "N", "B", "B", "B", "B", "N", "B", "B", "B", "N", "N", "N", "B", "N", "N", "N", "B", "N", "B", "B", "B", "B", "B", "N", "B", "B", "N", "N", "N", "N", "B", "B", "N", "B", "N", "B", "N", "B", "B", "B", "N", "N", "N", "N", "B", "V", "V", "V", "Ge", "Ge", "Ge", "Ge", "Ge", "Ge", "V", "V", "V", "Ge", "Ge", "Ge", "Ge", "Ge", "Ge", "V", "V", "V", "Ge"], "cartesian_positions_angstrom": [[-1.125, -2.805, -13.545], [-5.087, -0.069, -13.263], [-2.816, -4.704, -13.012], [-3.737, -2.282, -12.394], [-5.094, -6.105, -11.783], [-1.453, -1.208, -11.481], [-6.356, -3.814, -11.179], [-2.576, -6.182, -11.037], [-5.11, -0.895, -9.621], [-2.517, -4.561, -9.595], [-2.527, -0.968, -9.55], [-3.871, -5.295, -9.55], [-5.136, -4.492, -9.536], [-1.278, -1.829, -9.492], [-6.355, -5.364, -9.435], [-3.822, -1.618, -9.421], [-3.83, -2.702, -8.342], [-5.087, -7.221, -8.332], [-3.837, -6.304, -8.321], [-2.568, -7.214, -8.331], [-2.549, -3.615, -8.322], [-5.112, -3.598, -8.302], [-6.375, -6.348, -8.282], [-1.274, -2.733, -8.272], [-5.112, -0.902, -7.024], [-2.549, -0.896, -7.019], [-2.558, -4.519, -7.027], [-5.102, -4.515, -7.008], [-3.823, -1.793, -7.016], [-3.836, -5.418, -7.02], [-1.283, -1.808, -7.01], [-6.377, -5.422, -7.008], [-5.108, -7.221, -5.746], [-3.826, -2.706, -5.75], [-7.667, -7.221, -5.745], [-2.554, -3.612, -5.747], [-5.103, -3.61, -5.74], [-1.276, -2.714, -5.74], [-6.387, -6.324, -5.74], [-3.832, -6.32, -5.743], [-3.83, -1.802, -4.468], [-5.107, -0.899, -4.471], [-2.554, -0.898, -4.471], [-1.276, -1.806, -4.467], [-6.385, -5.416, -4.468], [-2.554, -4.514, -4.472], [-3.829, -5.416, -4.465], [-5.106, -4.516, -4.468], [-6.387, -6.323, -3.194], [-3.832, -6.323, -3.194], [-3.832, -2.71, -3.194], [-1.278, -2.71, -3.194], [-5.11, -3.613, -3.194], [-2.555, -3.613, -3.194], [-2.555, 0.0, -3.194], [0.0, 0.0, -3.194], [-5.11, -4.517, -1.916], [-2.555, -4.517, -1.916], [-2.555, -0.903, -1.916], [-5.11, -0.903, -1.916], [-3.832, -1.807, -1.916], [-1.278, -1.807, -1.916], [-3.832, -5.42, -1.916], [-6.387, -5.42, -1.916], [-3.832, -2.71, -0.639], [-1.278, -2.71, -0.639], [-3.832, -6.323, -0.639], [-6.387, -6.323, -0.639], [-2.555, 0.0, -0.639], [0.0, 0.0, -0.639], [-2.555, -3.613, -0.639], [-5.11, -3.613, -0.639], [-2.555, -0.903, 0.639], [-5.11, -0.903, 0.639], [-2.555, -4.517, 0.639], [-5.11, -4.517, 0.639], [-3.832, -5.42, 0.639], [-6.387, -5.42, 0.639], [-1.278, -1.807, 0.639], [-3.832, -1.807, 0.639], [-3.832, -6.323, 1.916], [-6.387, -6.323, 1.916], [-1.278, -2.71, 1.916], [-3.832, -2.71, 1.916], [-2.555, -3.613, 1.916], [-5.11, -3.613, 1.916], [0.0, 0.0, 1.916], [-2.555, 0.0, 1.916], [-2.555, -4.517, 3.194], [-5.11, -4.517, 3.194], [-5.11, -0.903, 3.194], [-2.555, -0.903, 3.194], [-1.278, -1.807, 3.194], [-3.832, -1.807, 3.194], [-6.387, -5.42, 3.194], [-3.832, -5.42, 3.194], [-1.281, -2.711, 4.462], [-2.559, -3.611, 4.468], [-5.111, -7.226, 4.472], [-5.111, -3.61, 4.467], [-3.833, -2.707, 4.47], [-6.388, -6.323, 4.467], [-3.833, -6.323, 4.466], [-2.555, -7.226, 4.47], [-5.11, -4.521, 5.732], [-2.56, -0.901, 5.752], [-2.56, -4.521, 5.739], [-1.28, -1.802, 5.739], [-5.109, -0.905, 5.745], [-3.835, -1.806, 5.752], [-3.835, -5.423, 5.74], [-6.39, -5.418, 5.744], [-5.122, -3.61, 6.995], [-5.121, -7.22, 7.018], [-1.285, -2.7, 7.006], [-2.556, -3.609, 7.016], [-7.662, -7.233, 7.032], [-3.834, -6.329, 7.012], [-3.835, -2.703, 7.034], [-6.395, -6.323, 7.024], [-5.129, -4.536, 8.261], [-3.834, -5.419, 8.299], [-1.268, -1.776, 8.311], [-2.552, -4.51, 8.302], [-6.404, -5.411, 8.324], [-5.111, -0.907, 8.328], [-3.845, -1.801, 8.342], [-2.558, -0.906, 8.341], [-5.14, -3.544, 9.396], [-5.113, -7.048, 9.419], [-2.508, -3.502, 9.522], [-1.238, -2.69, 9.52], [-6.397, -6.368, 9.569], [-3.853, -6.297, 9.571], [-3.866, -2.79, 9.602], [-2.566, -7.174, 9.604], [-3.846, -4.533, 10.897], [-5.144, -2.114, 11.288], [-6.591, -6.779, 11.677], [-6.526, -4.246, 11.688], [-2.465, -1.394, 12.2], [-4.013, -6.097, 12.77], [-3.942, -3.499, 13.091], [-5.152, -0.811, 13.535], [-6.457, -5.283, 14.042], [-1.386, -2.812, 14.117], [-2.61, -0.09, 14.71], [-4.009, -4.645, 15.339], [-3.916, -2.141, 15.364], [-2.609, -6.61, 15.889], [-1.38, -3.924, 16.478], [-1.4, -1.471, 16.505], [-5.171, -6.032, 17.066], [-4.011, -3.276, 17.628], [-3.967, -0.765, 17.651], [-2.613, -5.266, 18.196], [-1.38, -2.611, 18.886], [-1.277, -0.149, 18.834]]}}], "notes_on_the_results": {"notes": ["the search could add or remove atoms at the chemical potentials given, as if from a reservoir, and the interface energy includes what that gained; had the two crystals been their only source, with pure elements left over, the same cells would give 3.63 J/m², or less if those elements reacted in turn"]}, "run_times": ["structure search with the learned potential PET-MAD (158 atoms): 1,269 s on 16 vCPUs (AMD EPYC).", "r²SCAN relaxation in our DFT code (158 atoms): 381 s on 16 vCPUs (Intel Xeon).", "r²SCAN single point in our DFT code (158 atoms): 780 s on 16 vCPUs (Intel Xeon)."]}